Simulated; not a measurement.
{"formula": "YCo3", "space_group": "R-3m", "property": "relaxed structure and formation energy", "method": {"name": "r²SCAN", "program": "dft", "known_error": "On magnetic metals in our tests, it missed measured formation enthalpies by 0.08 eV per atom and volumes by 2% on average. Its competing phases and elements may have used any of our builds. Put on one zero, their energies agreed within 0.13 meV per atom in nine of ten, but about one magnetic run in fifty ended in another state."}, "notes": ["A learned potential took the relaxation's first steps, and DFT finished it. No distortion of lower symmetry was looked for, except any that an order of spins or orbitals brings, so the crystal may be unstable against one.", "The hull is built from a list of measured and predicted phases of these elements, in the same method. Most of those were relaxed by a learned potential and then loosely by DFT, which in a few left the potential's cell as it was.", "In our tests the cohesive energies of 22 transition metals missed by 0.4 eV per atom on average, and a compound carries its elements' errors in proportion.", "The states at the Fermi level are averaged over about 0.1 eV.", "A label such as Co1 counts that element's sites, in the structure's order.", "A crystal with this formula and space group has been made, but this one began from another, predicted structure, and needn't have the same arrangement of atoms.", "The formation energy is relative to hcp Y (ferromagnetic in r²SCAN, unlike the real metal; the moments lower that metal by about 40 meV per Y atom) and ferromagnetic fcc Co (lower in r²SCAN than its usual form).", "r²SCAN puts the magnetic metals Cr, Fe and Co too low in energy beside many of their compounds, so one that has been made can seem unstable, most of all where that element is among its competing phases. In our tests, the formation energies of CoSb, Co₂P, Zr₂Co, HfCo₂, FeGe, FeSi and Cr₃Si lay about 0.1 to 0.2 eV per atom above measured ones, but those of Pt's alloys with Cr or Fe (CrPt₃, FePt, FePt₃ and Fe₃Pt) lay about as far below.", "r²SCAN can give a metal moments that are too large, or that the real one lacks, and can choose the wrong order."], "values": {"formation_energy_eV_per_atom": -0.077, "energy_above_hull_meV_per_atom": 53, "cohesive_energy_eV_per_atom": 4.65, "band_gap_eV": 0.0, "states_at_fermi_level_per_eV_per_atom": 0.61, "unenhanced_sommerfeld_coefficient_mJ_per_K2_per_mol_of_atoms": 1.45, "density_g_per_cm3": 6.61, "volume_Å3_per_atom": 16.68, "magnetic_order": "antiferromagnetic", "kind_of_order_is_decided_in_this_method": true, "net_moment_μB_per_formula_unit": 0.0, "dimensions_of_bonding": 3, "is_polar": false, "nearest_neighbours_Å": {"Co–Co": 2.34, "Y–Co": 2.75}, "neighbours": {"Y": "14 Co (2 at 2.75, 6 at 3.09 and 6 at 3.33 Å, the nearest two 180° apart)", "Co1": "6 Co at 2.34 Å and 6 Y at 3.33 Å [distorted icosahedron]", "Co2": "6 Co (3 at 2.34 and 3 at 2.42 Å) and 4 Y (1 at 2.75 and 3 at 3.09 Å)"}, "lowest_mixture_of_other_formulas": [{"formula": "Y3Co8", "space_group": "Im-3m", "share_of_atoms": 0.88, "formation_energy_eV_per_atom": -0.14, "structure_is_by_analogy": true}, {"formula": "YCo11", "space_group": "I4_1/amd", "share_of_atoms": 0.12, "formation_energy_eV_per_atom": -0.06, "structure_is_from": "our own calculations"}], "energy_above_that_mixture_meV_per_atom": 53}, "measured": ["Measured on YCo3 (phase not stated): saturation moment per atom 0.38 μB (4.2 K, crystalline compound)."], "structure": {"cell": {"a": 4.008, "c": 14.387}, "sites": [["Y", "3a", 0, 0, 0], ["Co", "3b", 0, 0, 0.5], ["Co", "6c", 0, 0, 0.1912]], "relaxed_in": "r²SCAN", "before_relaxation": {"source": "a calculated one from the Alexandria database", "space_group": "R-3m", "cell": {"a": 4.011, "c": 14.231}, "sites": [["Y", "3a", 0, 0, 0], ["Co", "3b", 0, 0, 0.5], ["Co", "6c", 0, 0, 0.1921]]}}, "notes_on_the_results": {"notes": ["Another structure of this formula, a measured one (COD 1539690) in space group R-3m too but with its atoms arranged differently, lies 11 meV per atom below the crystal. That structure has a formation energy of −0.088 eV per atom and 14.6 Å³ per atom, and is listed with 12 atoms in its primitive cell. On its own mesh of k-points, that structure's gap is zero in r²SCAN."]}, "run_times": {"relaxation_and_ground_state": ["The learned potential PET-OMat, first guess at the structure, which DFT may not use (4 atoms): 8 s on 4 vCPUs (Intel Xeon).", "r²SCAN single point, 10 runs: from 7 s (4 atoms, 700 k-points, light settings) to 35 s (8 atoms, 400 k-points, spin-polarised, light settings) on 4 vCPUs (Intel Xeon), summing to 2.9 min.", "r²SCAN single point, 6 runs (spin-polarised): from 6 s (8 atoms, 350 k-points, light settings) to 27 s (8 atoms, 400 k-points, light settings) on 16 vCPUs, summing to 1.7 min.", "r²SCAN relaxation (4 atoms, 675 k-points, spin-polarised, 6 steps): 21 s on 4 vCPUs (Intel Xeon).", "r²SCAN relaxation, 3 runs (spin-polarised): from 9 s (4 atoms, 4,000 k-points, 5 steps) to 43 s (8 atoms, 300 k-points, 7 steps) on 16 vCPUs, summing to 65 s.", "r²SCAN single point with band energies (8 atoms, 2,000 k-points, bands at 208 k-points, spin-polarised): 65 s on 16 vCPUs (Intel Xeon).", "Together these used 76 vCPU-minutes."]}}